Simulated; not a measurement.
{"formula": "Ta6Cr7", "space_group": "R-3m", "property": "magnetic ground state among collinear orders", "method": {"name": "r²SCAN", "program": "dft", "known_error": "On metals of V to Ni other than oxides and halides in our tests, it told rightly whether a magnet has a net moment or is an antiferromagnet in 82 of 96, made strong magnets' net moments 14% too large on average, and gave moments to 13 of 22 that have no magnetic order. Its competing phases and elements may have used any of our builds. Put on one zero, their energies agreed within 0.13 meV per atom in nine of ten, but about one magnetic run in fifty ended in another state."}, "notes": ["The values leave out spin–orbit coupling.", "r²SCAN puts the magnetic metals Cr, Fe and Co too low in energy beside many of their compounds, so one that has been made can seem unstable, most of all where that element is among its competing phases.", "This is the lowest state found from 16 collinear starts."], "values": {"magnetic_order": "none", "kind_of_order_is_decided_in_this_method": true, "net_moment_μB_per_formula_unit": 0.0}, "structure": {"cell": {"a": 4.879, "c": 27.536}, "sites": [["Ta", "6c", 0, 0, 0.1672], ["Ta", "6c", 0, 0, 0.3501], ["Ta", "6c", 0, 0, 0.4521], ["Cr", "3a", 0, 0, 0], ["Cr", "18h", 0.1649, 0.8351, 0.7401]], "relaxed_in": "r²SCAN", "starting_structure": "a calculated one from the Open Quantum Materials Database"}, "ground_state": {"method": "r²SCAN", "program": "dft", "energy_above_hull_meV_per_atom": 63}}